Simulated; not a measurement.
{"formula": "MgB4O5(OH)4·7H2O", "space_group": "P-1", "property": "Bader charges", "method": {"name": "r²SCAN+rVV10, with Bader's analysis of the density", "program": "our DFT code", "known_error": "In our tests on over 100 crystals, our DFT code's and VASP's mean charges of an element differed by 0.01 e in the median, and by about 0.3 e at most, in perchlorates, where our DFT code's match a calculation with all the electrons."}, "notes": ["Sites are numbered by element in the order of the structure's list, and are given only where an element's atoms differ by 0.05 e or more.", "A Bader charge is not an oxidation state: in a salt it's usually smaller, and in an alloy it also counts how the atoms share the space.", "Our own script averages the atoms' charges, and gives any maximum of the density on a bond between two like atoms of a non-metal or metalloid to those atoms.", "The remaining notes are on the crystal's structure and ground state.", "In a crystal of molecules, the gap in r²SCAN+rVV10 was typically 35 to 45% narrower than by G₀W₀ in our tests."], "structure": {"cell": {"a": 7.763, "b": 8.707, "c": 10.455, "alpha": 97.16, "beta": 103.54, "gamma": 108.29}, "sites": [["Mg", "2i", 0.1295, 0.3236, 0.2275], ["H", "2i", 0.0166, 0.1283, 0.3926], ["H", "2i", 0.0541, 0.459, 0.7479], ["H", "2i", 0.0648, 0.7965, 0.3791], ["H", "2i", 0.1088, 0.844, 0.1966], ["H", "2i", 0.1189, 0.8975, 0.9853], ["H", "2i", 0.1421, 1.0033, 0.8744], ["H", "2i", 0.1825, 0.3315, 0.9806], ["H", "2i", 0.1957, 0.2756, 0.492], ["H", "2i", 0.2015, 0.6287, 0.8362], ["H", "2i", 0.214, 0.5051, 0.0643], ["H", "2i", 0.2363, 0.6469, 0.6042], ["H", "2i", 0.2816, 0.8268, 0.1543], ["H", "2i", 0.2965, 0.0987, 0.2041], ["H", "2i", 0.3265, 0.5105, 0.6301], ["H", "2i", 0.3387, 0.5741, 0.427], ["H", "2i", 0.3664, 0.8716, 0.4695], ["H", "2i", 0.4533, 0.2679, 0.2996], ["H", "2i", 0.4686, 0.2677, 0.1098], ["B", "2i", 0.2033, 0.223, 0.7239], ["B", "2i", 0.3088, 0.0354, 0.5889], ["B", "2i", 0.4744, 0.2769, 0.9215], ["B", "2i", 0.4816, 0.6792, 0.3022], ["O", "2i", 0.0264, 0.25, 0.711], ["O", "2i", 0.0747, 0.8951, 0.8883], ["O", "2i", 0.0803, 0.5792, 0.7655], ["O", "2i", 0.1135, 0.2364, 0.3997], ["O", "2i", 0.1354, 0.3878, 0.0438], ["O", "2i", 0.1728, 0.0571, 0.6445], ["O", "2i", 0.204, 0.8967, 0.1514], ["O", "2i", 0.2664, 0.8829, 0.5099], ["O", "2i", 0.2815, 0.2277, 0.8704], ["O", "2i", 0.3389, 0.3477, 0.6806], ["O", "2i", 0.337, 0.5491, 0.332], ["O", "2i", 0.3418, 0.2216, 0.2184], ["O", "2i", 0.337, 0.6101, 0.5898], ["O", "2i", 0.4078, 0.6896, 0.1587], ["O", "2i", 0.4415, 0.7048, 0.9445], ["O", "2i", 0.4802, 0.1583, 0.6097]], "relaxed_in": "r²SCAN+rVV10", "starting_structure": "a calculated one from the Materials Project"}, "values": {"mean_charges_e": {"Mg": 1.78, "H": 0.64, "B": 2.43, "O": -1.44}, "charges_of_unlike_sites_e": {"O1": -1.43, "O2": -1.31, "O3": -1.31, "O4": -1.31, "O5": -1.29, "O6": -1.61, "O7": -1.27, "O8": -1.47, "O9": -1.61, "O10": -1.61, "O11": -1.49, "O12": -1.33, "O13": -1.25, "O14": -1.6, "O15": -1.47, "O16": -1.62}, "mean_basin_volumes_Å3": {"Mg": 4.7, "H": 1.7, "B": 1.4, "O": 16.8}}, "ground_state": {"method": "r²SCAN+rVV10", "program": "our DFT code", "energy_above_hull_meV_per_atom": 2, "magnetic_order": "none"}, "notes_on_the_results": {"notes": ["The basins leave out 3% of the cell, where the density is under 0.001 electrons per bohr³."]}, "run_times": {"this_property": ["Our DFT code, r²SCAN+rVV10 single point with Bader charges (78 atoms, 75 k-points): 68 s on 16 vCPUs (Intel Xeon)."]}}